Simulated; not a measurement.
{"formula": "MgScInS4", "space_group": "Imma", "property": "electronic permittivity and Born charges", "method": {"name": "HSE06 perturbation theory, with the ions held, on the structure from r²SCAN", "program": "dft", "known_error": "In our tests of HSE06 on 19 crystals without moments, the electronic permittivity was typically 2% from the measured one, and at worst 35% too low."}, "notes": ["The indices and the reflectance, at normal incidence, hold well below the gap and above the vibrations, and the polarisability is by Clausius and Mossotti's relation. A single permittivity is a mean over directions, and the single index and the reflectance follow from the mean electronic permittivity. The principal indices are listed lowest first, and the birefringence is their spread.", "Tensors have x along a and y in the plane of a and b, and a Born tensor is that of the atom at its site's listed position, with a row for each direction of the field. An element's sites are numbered in the structure's order.", "The structure's stability wasn't tested in HSE06.", "The remaining notes are on the crystal's structure and ground state.", "The gap in r²SCAN is typically 20 to 30% too narrow, by our tests."], "caution": "Some of these results are doubtful; see the notes after them.", "structure": {"cell": {"a": 7.534, "b": 7.568, "c": 10.73}, "sites": [["Mg", "4c", 0.25, 0.25, 0.25], ["Sc", "4a", 0, 0, 0], ["In", "4e", 0, 0.25, 0.6333], ["S", "8h", 0, 0.0198, 0.2393], ["S", "8i", 0.2349, 0.25, 0.0064]], "relaxed_in": "r²SCAN", "starting_structure": "a calculated one from the Alexandria database"}, "values": {"electronic_permittivity": 5.8, "refractive_index": 2.41, "principal_refractive_indices": [2.387, 2.418, 2.422], "birefringence": 0.036, "reflectance_below_the_gap": 0.171, "electronic_polarisability_Å3_per_formula_unit": 22.5, "electronic_permittivity_tensor": [[5.7, 0, 0], [0, 5.87, 0], [0, 0, 5.85]], "born_charges_e": [{"site": "Mg", "mean": 2.29, "tensor": [[2.22, 0, 0.3], [0, 2.39, 0], [0.35, 0, 2.26]]}, {"site": "Sc", "mean": 3.73, "tensor": [[3.3, 0, 0], [0, 4.07, -0.24], [0, -0.26, 3.81]]}, {"site": "In", "mean": 3.32, "tensor": [[3.6, 0, 0], [0, 3.0, 0], [0, 0, 3.36]]}, {"site": "S1", "mean": -2.25, "tensor": [[-1.57, 0, 0], [0, -2.45, 0.69], [0, 0.55, -2.75]]}, {"site": "S2", "mean": -2.41, "tensor": [[-2.99, 0, 0.6], [0, -2.28, 0], [0.75, 0, -1.96]]}]}, "ground_state": {"method": "r²SCAN", "program": "dft", "energy_above_hull_meV_per_atom": 9, "magnetic_order": "none"}, "notes_on_the_results": {"notes": ["Where the gap without exact exchange is narrow or closed, as it is here, HSE06's electronic permittivity can be far off."]}, "run_times": {"this_property": ["HSE06 single point (14 atoms, 3×3×3 k-mesh): 19 s on 16 vCPUs (Intel Xeon).", "HSE06 DFPT permittivity and Born charges with their ground state (14 atoms, 3×3×3 k-mesh, 6×6×6 k-mesh for the field's response in a reduced basis, 288-point k-mesh for the sum of the electric susceptibility, 2×2×2 k-mesh for the exact exchange in that response): 17 min on 32 vCPUs (Intel Xeon).", "Together these used 9.4 vCPU-hours."]}}